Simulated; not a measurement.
{"formula": "Rb3CeU2S6", "space_group": "C2/m", "property": "relaxed structure and formation energy", "method": {"name": "r²SCAN+rVV10", "program": "dft", "known_error": "On compounds of Pa to Cm in our tests, with or without rVV10, it missed over 50 measured formation enthalpies by 0.07 to 0.08 eV per atom and 147 volumes by 2.2% on average. Its competing phases and elements may have used any of our builds. Put on one zero, their energies agreed within 0.13 meV per atom in nine of ten, but about one magnetic run in fifty ended in another state."}, "notes": ["A learned potential took the relaxation's first steps, and DFT finished it. No distortion of lower symmetry was looked for, except any that an order of spins or orbitals brings, so the crystal may be unstable against one.", "The values with spin–orbit coupling rest on a further run, with no atom moved and the spins started along c. All the others leave it out. With Pa to Cm we haven't tested the coupling's effect on the formation energy against measurement, and it can differ much between functionals and between programs.", "The hull is built from a list of measured and predicted phases of these elements, in the same method. Most of those were relaxed by a learned potential and then loosely by DFT, which in a few left the potential's cell as it was.", "In our tests the cohesive energies of Th to Cm missed by up to 1 eV per atom.", "A label such as Rb1 counts that element's sites, in the structure's order.", "The formation energy is relative to bcc Rb, fcc Ce, α-U and orthorhombic S₈.", "Our list of phases has no other structure of this formula, so none was compared.", "r²SCAN leaves the 4f electron of trivalent Ce at the Fermi level, which can make an insulator a metal. A partly filled 4f shell has several states in r²SCAN, and a calculation can end in one that is up to 0.1 eV per atom above the lowest.", "A partly filled 5f shell has several states in r²SCAN, and a calculation can end in one that is up to 0.1 eV per atom above the lowest, with another gap and another ranking of the magnetic orders.", "The moments on uranium are the spins alone, without the orbital moment, which opposes the spin and is usually as large or larger. The real moments on uranium, and their order, may be quite different, or they may vanish.", "Uranium has no stable isotope, so this crystal is radioactive.", "With spin–orbit coupling a gap in r²SCAN+rVV10 is usually too narrow, so it needn't be nearer the real one than the gap without.", "r²SCAN+rVV10 can choose the wrong magnetic order, or give one to a crystal that really has none.", "The moment on Ce is the spin alone, without the orbital moment, which opposes the spin and is usually larger."], "caution": "Some of these results are doubtful; see the notes after them.", "structure": {"cell": {"a": 7.243, "b": 12.545, "c": 8.004, "beta": 107.56}, "sites": [["Rb", "2a", 0, 0, 0], ["Rb", "4g", 0, 0.335, 0], ["Ce", "2d", 0, 0.5, 0.5], ["U", "4h", 0, 0.1668, 0.5], ["S", "4i", 0.2277, 0, 0.6984], ["S", "8j", 0.2356, 0.3308, 0.6991]], "relaxed_in": "r²SCAN+rVV10", "before_relaxation": {"source": "a calculated one from the Alexandria database", "space_group": "C2/m", "cell": {"a": 7.137, "b": 12.361, "c": 8.103, "beta": 107.08}, "sites": [["Rb", "2a", 0, 0, 0], ["Rb", "4g", 0, 0.3349, 0], ["Ce", "2d", 0, 0.5, 0.5], ["U", "4h", 0, 0.1668, 0.5], ["S", "4i", 0.2225, 0, 0.6943], ["S", "8j", 0.2362, 0.3289, 0.6948]]}}, "values": {"formation_energy_eV_per_atom": -1.883, "energy_above_hull_meV_per_atom": 0, "cohesive_energy_eV_per_atom": 4.99, "band_gap_eV": 0.11, "gap_is_direct": true, "least_direct_gap_eV": 0.11, "density_g_per_cm3": 5.1, "volume_Å3_per_atom": 28.89, "magnetic_order": "ferromagnetic", "kind_of_order_is_decided_in_this_method": false, "net_moment_μB_per_formula_unit": 7.0, "formation_energy_with_spin_orbit_eV_per_atom": -1.866, "band_gap_with_spin_orbit_eV": 0.0, "dimensions_of_bonding": 3, "is_polar": false, "nearest_neighbours_Å": {"U–S": 2.84, "Ce–S": 2.88, "Rb–S": 3.31}, "neighbours": {"Rb1": "6 S (2 at 3.31 and 4 at 3.35 Å) [RbS₆ octahedron, angles 77 to 103°]", "Rb2": "6 S (2 at 3.32, 2 at 3.34 and 2 at 3.35 Å) [RbS₆ octahedron, angles 77 to 103°]", "Ce": "6 S at 2.88 Å [CeS₆ octahedron, angles 85 to 95°]", "U": "6 S at 2.84 Å [US₆ octahedron, angles 85 to 94°]", "S1": "2 U at 2.84 Å, 1 Ce at 2.88 Å and 3 Rb (1 at 3.31 and 2 at 3.34 Å)", "S2": "2 U at 2.84 Å, 1 Ce at 2.88 Å and 3 Rb (1 at 3.32 and 2 at 3.35 Å)"}, "lowest_mixture_of_other_formulas": [{"formula": "RbUS2", "space_group": "R-3m", "share_of_atoms": 0.667, "formation_energy_eV_per_atom": -1.752, "structure_is_from": "Alexandria"}, {"formula": "RbCeS2", "space_group": "R-3m", "share_of_atoms": 0.333, "formation_energy_eV_per_atom": -2.128, "structure_is_from": "the Materials Project"}], "energy_above_that_mixture_meV_per_atom": -5}, "notes_on_the_results": {"notes": ["Through its 6 S, Ce shares edges with 6 U. Through its 6 S, U shares edges with 3 Ce and 3 U. That count leaves out Rb.", "The magnetic order is undecided, since an order that lay near or below parallel spins in rougher runs has no final run on this structure.", "The band gap is direct, at the zone-boundary point k = (0, 1, 0). Both edges of the gap belong to the majority spin. r²SCAN puts the filled 5f levels of uranium too high and the empty ones too low, so the real gap may be much wider than r²SCAN's. Here k is in the reciprocal axes of the conventional cell.", "With spin–orbit coupling any gap is at most 0.01 eV."]}, "run_times": {"relaxation_and_ground_state": ["The learned potential PET-OMat, first guess at the structure, which DFT may not use (12 atoms): 9 s on 4 vCPUs (AMD EPYC).", "r²SCAN+rVV10 single point (12 atoms, 30 k-points, spin-polarised): 3.2 min on 4 vCPUs (Intel Xeon).", "r²SCAN+rVV10 single point, 14 runs (spin-polarised): from 63 s to 16 min (both of those: 24 atoms, 80 k-points, light settings) on 16 vCPUs, summing to 57 min.", "r²SCAN+rVV10 relaxation, with its SCF unconverged, 3 runs (spin-polarised): from 3.5 min to 8.1 min (both of those: 24 atoms, 32 k-points) on 16 vCPUs, summing to 16 min.", "r²SCAN+rVV10 relaxation, 2 runs (12 atoms, spin-polarised): 7.4 min (294 k-points, 4 steps) and 20 min (108 k-points, 6 steps) on 16 vCPUs (Intel Xeon).", "r²SCAN+rVV10 relaxation, 3 runs (spin-polarised): from 9.1 min (12 atoms, 288 k-points, 4 steps) to 24 min (24 atoms, 32 k-points, 4 steps) on 32 vCPUs, summing to 55 min.", "r²SCAN+rVV10 single point, 12 runs: from 10 s (12 atoms, 180 k-points, light settings) to 6.1 min (24 atoms, 144 k-points, spin-polarised) on 16 vCPUs, summing to 23 min.", "r²SCAN+rVV10 relaxation, stopped by an error (12 atoms, 288 k-points, spin-polarised): 3.0 min on 16 vCPUs (AMD EPYC).", "r²SCAN+rVV10 single point with band energies, 3 runs (12 atoms, spin-polarised): from 48 s (120 k-points, bands at 41 k-points) to 78 s (48 k-points, bands at 14 k-points) on 16 vCPUs (Intel Xeon), summing to 3.0 min.", "r²SCAN+rVV10+SOC single point with band energies (12 atoms, 48 k-points, bands at 14 k-points): 73 s on 16 vCPUs (Intel Xeon).", "Together these used 64 vCPU-hours."]}}